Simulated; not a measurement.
{"formula": "YIr2PdB", "space_group": "P4/mmm", "property": "orbital make-up of the electronic states", "method": {"name": "r²SCAN, with Löwdin's projections of the states", "program": "our DFT code", "known_error": "In our tests on 61 crystals, our DFT code and VASP agreed within 0.05 eV on a centre and 1 point on a share nine times in ten, but another choice of orbitals often changes a share by 10 to 60% of itself, and typically moves a centre by 0.1 eV, or by 0.3 for an early metal's d and 0.7 for a metal's p."}, "notes": ["Our DFT code projects the states on free atoms' orbitals, made orthogonal by Löwdin's method, and our own script averages over energy, so counts and shares are approximate.", "A shell's centre is the mean energy of the middle 80% of its filled states, over all its element's atoms, and its marks are the means around their 10% and 90% points. Its count includes its share of the bonds, so a formally empty shell has one too.", "Energies are from the Fermi level, and states are counted down to −12 eV, or −17 for Y 4d and B 2p. A shell may have gaps between its marks, so its centre is a mean and needn't be a level. Weight in a distant band can pull a mark far out, and the centre too.", "Densities of states are of both spins, and are converged to about 5%, except beside narrow peaks and in dips. Those at the Fermi level are averaged over about 0.1 eV, so beside a steep edge they take in its tail.", "The rest of the states lies in shells that aren't named, such as most elements' outer s, or in no orbital, as between the atoms. Most metals' empty p shells aren't projected on, so their neighbours' counts and shares take in part of that weight.", "The d shell of Y is wide enough to take in part of the neighbours' states, so its weight in the filled states and at the Fermi level can be too high.", "These states are calculated without spin–orbit coupling, which would split Ir 5d."], "values": {"filled_shells": {"Y 4d": {"electrons_per_atom": 2.0, "centre_eV": -3.26, "lower_mark_eV": -5.8, "upper_mark_eV": -1.4}, "Ir 5d": {"electrons_per_atom": 8.0, "centre_eV": -2.96, "lower_mark_eV": -5.7, "upper_mark_eV": -1.0}, "Pd 4d": {"electrons_per_atom": 9.2, "centre_eV": -3.71, "lower_mark_eV": -5.7, "upper_mark_eV": -1.6}, "B 2p": {"electrons_per_atom": 2.6, "centre_eV": -5.16, "lower_mark_eV": -7.3, "upper_mark_eV": -1.9}}, "states_at_the_fermi_level_per_eV_per_atom": 0.15, "mean_states_per_eV_per_atom_in_ranges_from_the_fermi_level": {"−1.5 to 0 eV": 0.58, "−0.3 to 0 eV": 0.097, "0 to 0.3 eV": 0.21, "0 to 1.5 eV": 0.26}, "shares_at_the_fermi_level_percent": {"Ir 5d": 31, "Pd 4d": 25, "B 2p": 14, "Y 4d": 6, "the rest": 24}, "states_at_the_fermi_level_per_eV_per_atom_of_its_element": {"Y 4d": 0.046, "Ir 5d": 0.12, "Pd 4d": 0.19, "B 2p": 0.11}}, "structure": {"cell": {"a": 4.187, "c": 4.296}, "sites": [["Y", "1a", 0, 0, 0], ["Ir", "2e", 0, 0.5, 0.5], ["Pd", "1c", 0.5, 0.5, 0], ["B", "1d", 0.5, 0.5, 0.5]], "relaxed_in": "r²SCAN", "starting_structure": "a calculated one from the Alexandria database"}, "ground_state": {"method": "r²SCAN", "program": "our DFT code", "energy_above_hull_meV_per_atom": 53, "magnetic_order": "none"}, "notes_on_the_results": {"notes": ["Within 1.5 eV of the Fermi level the density of states, per eV and atom and averaged over about 0.1 eV, is highest (1.36) at the lower end of that range. Within 1.5 eV of the Fermi level it is lowest (0.085) at −0.15 eV."]}, "run_times": {"this_property": ["Our DFT code, r²SCAN single point with density of states (5 atoms, 648 k-points, 3,840-point k-mesh for the density of states): 24 s on 4 vCPUs (AMD EPYC)."]}}